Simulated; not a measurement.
{"formula": "MgZnMo2N4", "space_group": "P-3m1", "property": "refractive index and optical absorption", "method": {"name": "r²SCAN by independent particles, moved to HSE06's gap, without excitons, local fields, phonons or spin–orbit coupling", "program": "dft", "known_error": "In our tests on 54 crystals with direct gaps over 1.2 eV, it missed the refractive index measured below the gap by 3% on average, while Abbe numbers were about a quarter too high, and absorption near the edge was often only half the measured."}, "notes": ["The onsets share the error of HSE06's gap. In our tests on 150 semiconductors to which it gave 1 to 4 eV, HSE06 missed the measured gap by 0.3 eV on average, and was up to about 1 eV too narrow in ionic ones.", "Coordinates of k are in the reciprocal axes of the conventional cell."], "structure": {"cell": {"a": 2.899, "c": 10.825}, "sites": [["Mg", "1a", 0, 0, 0], ["Zn", "1b", 0, 0, 0.5], ["Mo", "2c", 0, 0, 0.2503], ["N", "2d", "1/3", "2/3", 0.1295], ["N", "2d", "1/3", "2/3", 0.3697]], "relaxed_in": "r²SCAN", "starting_structure": "a calculated one from the Open Quantum Materials Database"}, "values": {"refractive_index_at_long_wavelengths": 3.31, "electronic_permittivity": 11.0, "refractive_index_at_589_nm": 3.69, "refractive_index_at_589_nm_by_polarisation": {"across c": 3.97, "along c": 3.07}, "birefringence_at_long_wavelengths": 0.602, "birefringence_at_589_nm": 0.895, "abbe_number": null, "onset_of_direct_absorption_at_1_per_μm_eV": 2.67, "onset_above_band_gap_eV": 1.28, "onset_of_direct_absorption_at_10_per_μm_eV": 2.86, "direct_absorption_at_589_nm_per_μm": 0, "efficiency_of_an_ideal_solar_cell_0.5_μm_thick_by_direct_absorption_percent": 4.3}, "ground_state": {"method": "r²SCAN", "program": "dft", "energy_above_hull_meV_per_atom": 60, "magnetic_order": "none"}, "notes_on_the_results": {"notes": ["Every transition is moved up by 0.61 eV, which makes the least direct gap 2.60 eV, as in HSE06. The band gap in HSE06 is 1.39 eV, and without phonons nothing is absorbed between the two.", "The transition across r²SCAN's least direct gap, at a point near k = (0, 0.13, 0.07), is weak: its Kane energy 2|p|²/m is 0.05 eV, as a mean over polarisations (0.07 across c and 0.01 along c). The first transition at that point whose mean Kane energy is 1 eV or more lies 0.77 eV higher.", "Some polarisation reaches 1 per μm at 2.65 eV, and at 2.81 eV all of them do, a spread of 0.17 eV. By axis, it is first reached at 2.65 eV across c and 2.81 eV along c.", "Up to 10 eV, the mean ε₂, smoothed by 0.1 eV, has peaks of 12 at 3.2 eV, 16 at 3.9 eV, 9.2 at 5.1 eV and 15 at 6.2 eV.", "The mean index rises by 0.4665 from 656 to 486 nm, for an Abbe number of 5.8, which doesn't count, since the crystal absorbs at or near those wavelengths.", "Sunlight (AM1.5G) offers 33.3 mA/cm² above the band gap of 1.39 eV, of which a film 500 nm thick on a mirror, with no reflection at its front, absorbs 4.5 by direct transitions. With only the radiative loss of a perfect absorber with that gap, a film's efficiency would be 4.3%. With so indirect a gap a real film also absorbs with a phonon's help, as silicon does, and could be far more efficient.", "The remaining notes are on the crystal's structure and ground state.", "At its size, the gap in r²SCAN is typically 20 to 40% too narrow, by our tests, and can be under half the real one."]}, "run_times": {"this_property": ["HSE06 single point with band energies (8 atoms, 225 k-points, bands at 5 k-points): 17 s on 16 vCPUs (Intel Xeon).", "HSE06 single point (8 atoms, 225 k-points): 16 s on 16 vCPUs (Intel Xeon).", "r²SCAN single point with independent-particle optics (8 atoms, 576 k-points, 66 bands, k·p interpolation between the k-points): 23 s on 4 vCPUs (Intel Xeon).", "r²SCAN single point with independent-particle optics (8 atoms, 576 k-points, 1 k-point for the optics, 22 empty bands): 9 s on 4 vCPUs (Intel Xeon).", "Together these used 11 vCPU-minutes."]}}